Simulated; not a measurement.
{"step": "SiCl4* → SiCl3* + Cl*", "face": "ZrSi₂(021)", "about": "Part of a network of reactions for the thermal atomic layer deposition of ZrSi2 on itself. The slab was cut from the crystal at rev-vdW-DF2's lattice (a = 3.698, b = 14.789, c = 3.674 Å), and is 8.9 Å thick, with its lowest 56% of atoms held and Si outermost. In rev-vdW-DF2 it had the lowest surface energy, by only 2.8%, of 36 endings of 9 low-index faces that aren't polar, each in its smallest cell, at chemical potentials midway between those of the film's equilibria with its two neighbouring solids. In rev-vdW-DF2's tests of this slab with Cl, CO and an adatom, a finer k-mesh than the energies' moved an energy of adsorption by up to 0.02 eV (1.3%), a wider cell (where the site was the same) by 0.03 eV (2.3%), and more held layers by 0.10 eV (7.1%), where the percentages are of those energies' mean size. By rev-vdW-DF2's static energies this ending would take up more Si even at the film's Si-poor limit, so a lone fragment here binds to a face that would probably be partly covered.", "method": "Plane-wave PAW DFT in our DFT code. rev-vdW-DF2 made the structures and vibrations, from starts that learned potentials proposed, and r²SCAN+rVV10, optB88-vdW and RPBE are single points on those structures. optB88-vdW is close kin to rev-vdW-DF2, so their agreement shows little, and RPBE has no dispersion, so it binds large fragments too weakly. A star marks what is adsorbed. Each fragment is alone in its cell on a clean face, where a film that grows is crowded and rough. Energies are electronic, with no zero-point energy unless they say so. The slab is Zr18Si36, with its lowest 30 atoms held, in a cell of 0.92 nm² by 27.5 Å, with a dipole correction. Its k-mesh is 2×2 shifted for structures and 3×3 for energies, which are extrapolated from a Gaussian smearing of 0.2 eV. Each energy had a search for lower electronic states. rev-vdW-DF2's also tested for a magnet, and the other methods have spin only where it found one. Wavenumbers are with the slab held still, so by the reduced mass the stretch of a bond to one of its atoms is too low, by up to about half where that atom is much the lighter. Reactants and products are each at their lowest found, and apart, from runs that aren't among those timed here. For a metal complex that any cycle doses, a whole silane, H2, O2, O3 and N2O, that is only among the forms in which it lands from the gas. Free molecules and solids were relaxed in rev-vdW-DF2 too, in cells and meshes of their own, and each method has one cutoff for them and the slab. Atoms count as bonded within 1.22 times the sum of their covalent radii plus 0.1 Å, and hollows of different stacking aren't told apart.", "search": "The learned potential PET-MAD began 18 scans and 40 guesses with the bonds half made, and refined the lowest. Another learned potential climbed from 32 copies of the lowest tops. DFT tried 2 of the lowest paths, and a lower one may exist. Moves between sites and conformers are taken to be faster than the step. One calculator jumped between all these structures, which is the likely cause of any warning on its trajectory's energy.", "known_errors": ["Against 15 barriers of small molecules on Ru, Rh, Ir and NiAl, derived from measurements (three are those of functionals that match molecular beams, one of them RPBE), the mean absolute error was 0.41 eV (46% of the mean size) in rev-vdW-DF2, 0.50 (55%) in r²SCAN+rVV10, 0.35 (39%) in optB88-vdW and 0.16 (18%) in RPBE. On average rev-vdW-DF2 put the 7 from the gas 0.56 eV (77%) too low, the 5 splittings on the surface 0.29 eV (31%) too low and the 3 recombinations 0.28 eV (22%) too high. In rev-vdW-DF2, 29 differences between them of over 0.2 eV (0.87 on average) were 58% off, and 86% had the right sign. So rev-vdW-DF2 missed our pass mark (0.2 eV and 25%, with differences under 50% off and 85% right in sign). RPBE met it. Trends between faces are barely tested. No measured case had a halogen, a precursor or a large ligand, or was on Mo or a silicide.", "A random 162 steps were searched again on PET-MAD alone, about three times as hard and from another seed. In rev-vdW-DF2 its top was over 0.1 eV lower (about 14% of a typical barrier) in 24, and that much higher in 11. Only 10 of the lower ones were converged saddles that lead to the products, and those were at most 0.5 eV lower.", "As a test of the program alone, VASP made r²SCAN+rVV10 single points on the same structures for 1099 steps of smaller fragments without spin. Its barriers differed from our DFT code's by a mean 0.004 eV (0.6% of their mean size), and by at most 0.03."], "outcome": "The top is a saddle that was converged on DFT's forces, with a negative curvature along its mode. DFT relaxations from its two sides gave the structures before and after it. Those could stop at 0.05 eV/Å, so either may be a shelf and no true minimum. It's the highest point of a path of several stages, not all of which DFT followed. The reactants are still whole on both sides of this saddle, so it only changes how they're bound. A further search went on from there towards the products, and its top lies 0.85 eV lower in rev-vdW-DF2.", "top_above_the_reactants_eV": {"rev-vdW-DF2": 0.3, "r²SCAN+rVV10": 0.36, "optB88-vdW": 0.33, "RPBE": 0.73, "range": "0.43 eV, 100% of their mean size (0.06 eV without RPBE)"}, "top_above_the_free_molecule_eV": {"rev-vdW-DF2": -0.07, "r²SCAN+rVV10": -0.02, "optB88-vdW": -0.15, "RPBE": 0.95, "range": "1.10 eV, 370% of their mean size (0.13 eV without RPBE)", "signs": "differ, but only by RPBE's"}, "reaction_energy_eV": {"rev-vdW-DF2": -1.69, "r²SCAN+rVV10": -1.77, "optB88-vdW": -1.61, "RPBE": -1.07, "range": "0.70 eV, 46% of their mean size (0.16 eV without RPBE)", "signs": "agree"}, "rates": {"about": "By transition-state theory, at kT/h over the highest in free energy of the top and the two sides, with no tunnelling, diffusion or count of equivalent paths. Where two fragments meet, a constant is per site, and is to be multiplied by both coverages. The adsorbate's atoms vibrate harmonically on a rigid slab, with imaginary modes and those under 50 cm⁻¹ raised to that, which understates the entropy of what is loosely bound.", "°C": [200, 300, 400], "forward": {"rev-vdW-DF2_zero_point_change_to_the_top_eV": -0.02, "rev-vdW-DF2_prefactor_over_the_top_at_300_°C_per_s": "1.5e+12", "log10_rate_constant_per_s": {"rev-vdW-DF2": [9.2, 9.7, 10.1], "r²SCAN+rVV10": [8.5, 9.2, 9.6], "optB88-vdW": [8.9, 9.5, 9.9], "RPBE": [4.6, 5.9, 6.9], "range": [4.6, 3.8, 3.2], "range_without_RPBE": [0.7, 0.5, 0.5]}}, "backward": {"rev-vdW-DF2_zero_point_change_to_the_top_eV": 0.0, "rev-vdW-DF2_prefactor_over_the_top_at_300_°C_per_s": "3.9e+12", "log10_rate_constant_per_s": {"rev-vdW-DF2": [-8.5, -4.8, -2.2], "r²SCAN+rVV10": [-10.1, -6.1, -3.4], "optB88-vdW": [-8.0, -4.4, -1.9], "RPBE": [-6.5, -3.2, -0.8], "range": [3.6, 2.9, 2.6], "range_without_RPBE": [2.1, 1.7, 1.5]}}, "from_the_gas": {"about": "Of an ideal gas that is trapped at every collision, and then either leaves or takes this step, on 15 sites a nm².", "collisions_per_site_and_s_at_10_Pa": [6200.0, 5600.0, 5200.0], "log10_chance_per_collision": {"rev-vdW-DF2": [-3.2, -3.1, -3.1], "r²SCAN+rVV10": [-3.8, -3.6, -3.5], "optB88-vdW": [-2.4, -2.5, -2.5], "RPBE": [-14.0, -12.0, -10.6], "range": [11.6, 9.5, 8.1], "range_without_RPBE": [1.4, 1.1, 1.0]}}}, "in_rev-vdW-DF2": {"apart": {"SiCl4*": "no bond to the slab", "Cl*": "Cl to 1 Si and 1 Zr", "SiCl3*": "Si to 1 Si; Cl to 1 Zr"}, "along_the_path": {"before": {"eV_against_the_top_on_the_structures_mesh": -0.28, "parting_Si2–Cl4_Å": 2.04, "bonded": "no bond to the slab"}, "top": {"eV_against_the_top_on_the_structures_mesh": 0.0, "parting_Si2–Cl4_Å": 2.12, "bonded": "Cl to 1 Zr"}, "after": {"eV_against_the_top_on_the_structures_mesh": -0.82, "parting_Si2–Cl4_Å": 2.3, "bonded": "Cl to 1 Zr (×3); Si to 1 Si"}}, "at_the_top": {"bonds_to_the_slab_Å": {"Cl4–Zr(s)": [2.97]}, "own_bonds_Å": {"Cl1–Si2": 2.06, "Si2–Cl3": 2.06, "Si2–Cl4": 2.12, "Si2–Cl5": 2.07}, "bader_charge_e": -0.23, "bader_charges_e": {"Cl1": -0.73, "Si2": 2.69, "Cl3": -0.71, "Cl4": -0.74, "Cl5": -0.73}, "work_function_eV": {"clean": 4.95, "with_it": 5.05}, "d_band_centre_of_the_bonded_atoms_when_clean_eV": 1.31, "largest_move_of_a_slab_atom_Å": 0.12, "wavenumbers_cm-1": "101i 21 33 40 61 70 122 140 157 203 216 331 491 520 543", "structure_Å": "Cl1 0.00 0.00 2.36; Si2 -1.84 -0.90 2.56; Cl3 -2.16 -0.80 4.60; Cl4 -3.55 0.20 1.96; Cl5 -1.83 -2.95 2.25; Zr(s) -3.85 0.49 -0.98"}}, "notes": ["SiCl4* is taken as it lands from the gas, with no full bond from its Si to the slab. A form with one may be much lower, and may be the one in which it lands on another face.", "In RPBE the reactant lies above the free molecule at this structure, so that method's rates here mean little."], "run_times": ["a search for a fragment's poses with the learned potential PET-MAD (59 atoms): 300 s on 16 vCPUs (Intel Xeon).", "a search for a step's saddles with the learned potential PET-MAD, 2 runs (59 atoms): 537 to 559 s each on 16 vCPUs (Intel Xeon).", "rev-vdW-DF2 search for a saddle and its ends in our DFT code, with the learned potential PET-MAD choosing the steps, 3 runs (59 atoms): 233 to 626 s each on 16 vCPUs (Intel Xeon).", "rev-vdW-DF2 relaxation of a slab in our DFT code (54 atoms): 18 s on 16 vCPUs (AMD EPYC).", "rev-vdW-DF2 single point on a slab in our DFT code, with a search for lower electronic states, 3 runs (54 to 59 atoms): 10 to 330 s each on 16 vCPUs (AMD EPYC, Intel Xeon).", "r²SCAN+rVV10 single point on a slab in our DFT code, with a search for lower electronic states, 2 runs (54 to 59 atoms): 101 to 227 s each on 16 vCPUs (Intel Xeon).", "optB88-vdW single point on a slab in our DFT code, with a search for lower electronic states, 2 runs (54 to 59 atoms): 55 to 75 s each on 16 vCPUs (Intel Xeon).", "RPBE single point on a slab in our DFT code, with a search for lower electronic states, 2 runs (54 to 59 atoms): 14 to 42 s each on 16 vCPUs (AMD EPYC, Intel Xeon).", "searches for saddles and their ends with a learned potential, and not DFT (59 atoms): 12 s on one shared H100.", "rev-vdW-DF2 force constants of an adsorbate by finite differences in our DFT code (59 atoms): 1,282 s on 16 vCPUs (Intel Xeon)."]}